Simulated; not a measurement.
{"formula": "KCuRe2O8", "space_group": "P-3", "property": "relaxed structure and formation energy", "method": {"name": "r²SCAN", "program": "our DFT code", "known_error": "On oxides and halides in our tests, it missed measured formation enthalpies by 0.07 eV per atom and volumes by 1% on average. Its competing phases and elements may have used any of our builds. Put on one zero, their energies agreed within 0.13 meV per atom in nine of ten, but about one magnetic run in fifty ended in another state."}, "notes": ["The values with spin–orbit coupling rest on a further run, with no atom moved. All the others leave it out. In our tests on six compounds, our DFT code and VASP differed by 0.01 eV per atom on average in the coupling's effect on the formation energy.", "The hull is built from a list of measured and predicted phases of these elements, in the same method. Most of those were relaxed by a learned potential and then loosely by DFT, which in a few left the potential's cell as it was.", "In our tests the cohesive energies of 22 transition metals missed by 0.4 eV per atom on average, and a compound carries its elements' errors in proportion.", "A label such as O1 counts that element's sites, in the structure's order.", "The formation energy is relative to bcc K, fcc Cu, hcp Re and O₂ molecules.", "Our list of phases has no other structure of this formula, so none was compared.", "r²SCAN binds monovalent Cu in oxides too weakly against divalent Cu and the metal, by about 0.1 eV for each Cu atom in our test against measurement. So it makes Cu₂O unstable against CuO and Cu, though the real one is stable.", "r²SCAN puts Cu's and Ag's filled d levels too high, so such a compound's gap is typically 0.8 to 1.5 eV too narrow, and can close."], "structure": {"cell": {"a": 5.567, "c": 7.239}, "sites": [["K", "1a", 0, 0, 0], ["Cu", "1b", 0, 0, 0.5], ["Re", "2d", "1/3", "2/3", 0.2503], ["O", "2d", "1/3", "2/3", 0.0113], ["O", "6g", 0.0898, 0.3362, 0.3264]], "relaxed_in": "r²SCAN", "before_relaxation": {"source": "a calculated one from the Alexandria database", "space_group": "P-3", "cell": {"a": 5.814, "c": 7.304}, "sites": [["K", "1a", 0, 0, 0], ["Cu", "1b", 0, 0, 0.5], ["Re", "2d", "1/3", "2/3", 0.2458], ["O", "2d", "1/3", "2/3", 0.0056], ["O", "6g", 0.1413, 0.3356, 0.3228]]}}, "values": {"formation_energy_eV_per_atom": -1.708, "energy_above_hull_meV_per_atom": 37, "cohesive_energy_eV_per_atom": 5.25, "band_gap_eV": 1.48, "gap_is_direct": false, "least_direct_gap_eV": 1.53, "density_g_per_cm3": 5.15, "volume_Å3_per_atom": 16.19, "magnetic_order": "none", "formation_energy_with_spin_orbit_eV_per_atom": -1.696, "band_gap_with_spin_orbit_eV": 1.44, "least_direct_gap_with_spin_orbit_eV": 1.49, "dimensions_of_bonding": 3, "is_polar": false, "nearest_neighbours_Å": {"Re–O": 1.73, "Cu–O": 2.1, "K–O": 2.9}, "neighbours": {"K": "12 O (6 at 2.90 and 6 at 3.22 Å) [distorted KO₁₂ cuboctahedron]", "Cu": "6 O at 2.10 Å [CuO₆ octahedron]", "Re": "4 O (1 at 1.73 and 3 at 1.74 Å) [ReO₄ tetrahedron]", "O1": "1 Re at 1.73 Å and 3 K at 3.22 Å", "O2": "1 Re at 1.74 Å, 1 Cu at 2.10 Å (Re–O–Cu 148°) and 1 K at 2.90 Å"}, "shortest_distances_of_other_pairs_Å": {"K–Cu": 3.62, "Cu–Re": 3.69, "K–Re": 3.69}, "lowest_mixture_of_other_formulas": [{"formula": "KReO4", "space_group": "I4_1/a", "share_of_atoms": 0.5, "formation_energy_eV_per_atom": -2.054, "structure_is_from": "the Materials Project"}, {"formula": "CuReO4", "space_group": "P2/c", "share_of_atoms": 0.5, "formation_energy_eV_per_atom": -1.437, "structure_is_from": "the Materials Project"}], "energy_above_that_mixture_meV_per_atom": 37}, "notes_on_the_results": {"notes": ["DFT reaches this structure both by itself and after a learned potential has taken the relaxation's first steps. No distortion of lower symmetry was looked for, except any that an order of spins or orbitals brings, so the crystal may be unstable against one.", "Through its 6 O, Cu shares corners with 6 Re. Through its 4 O, Re shares corners with 3 Cu. That count leaves out K.", "No moments survive from a start with parallel spins.", "The band gap is indirect, from L to a point near k = (0.67, −0.33, 0.17). The least direct gap lies at a point near k = (0.62, −0.3, 0.18). Here k is in the reciprocal axes of the conventional cell."]}, "run_times": {"relaxation_and_ground_state": ["The learned potential PET-MAD, first guess at the structure, which DFT may not use (12 atoms): 14 s on 4 vCPUs (Intel Xeon).", "Our DFT code, r²SCAN single point, 4 runs (12 atoms): from 4 s (36 k-points) to 14 s (48 k-points, spin-polarised) on 4 vCPUs (Intel Xeon), summing to 36 s.", "Our DFT code, r²SCAN relaxation, 3 runs (12 atoms): from 12 s (48 k-points, 8 steps) to 33 s (4×4×4 k-mesh, 9 steps) on 4 vCPUs (Intel Xeon), summing to 61 s.", "Our DFT code, r²SCAN single point with band energies, 3 runs (12 atoms, 4×4×4 k-mesh): from 6 s (bands at 19 k-points) to 20 s (bands at 48 k-points) on 4 vCPUs (Intel Xeon), summing to 45 s.", "Our DFT code, r²SCAN+SOC single point with band energies (12 atoms, 36 k-points, bands at 10 k-points): 5 s on 16 vCPUs (AMD EPYC).", "Together these used 12 vCPU-minutes."]}}